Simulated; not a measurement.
{"fragment": "I", "formula": "I", "covered_by": "CH2CHCH2*, 6 in the cell, or 3.8 a nm²", "face": "PtSi(011)", "about": "Part of a network of reactions for the thermal atomic layer deposition of PtSi on itself. The slab was cut from the crystal at rev-vdW-DF2's lattice (a = 5.657, b = 3.626, c = 5.967 Å), and is 8.2 Å thick, with its lowest 50% of atoms held and Si outermost. In rev-vdW-DF2 it had the lowest surface energy of 37 endings of 9 low-index faces that aren't polar, each in its smallest cell, at chemical potentials midway between those of the film's equilibria with its two neighbouring solids. In rev-vdW-DF2's tests of this slab with Cl, CO and an adatom, a finer k-mesh than the energies' moved an energy of adsorption by up to 0.02 eV (1.4%), and more held layers by 0.11 eV (9.7%), where the percentages are of those energies' mean size.", "method": "Plane-wave PAW DFT in our DFT code. rev-vdW-DF2 made the structures and vibrations, from starts that learned potentials proposed, and r²SCAN+rVV10, optB88-vdW and RPBE are single points on those structures. optB88-vdW is close kin to rev-vdW-DF2, so their agreement shows little. RPBE has no dispersion, so it binds large fragments too weakly, to the slab and to each other. A star marks what is adsorbed. Energies are electronic, with no zero-point energy unless they say so. PET-MAD ran with D3 dispersion. The slab is Pt48Si48, with its lowest 48 atoms held, in a cell of 1.58 nm² by 25 Å, with a dipole correction. Its k-mesh is 2×2 shifted for structures and 2×2 shifted for energies, which are extrapolated from a Gaussian smearing of 0.2 eV. Each energy had a search for lower electronic states. rev-vdW-DF2's also tested for a magnet, and the other methods have spin only where it found one. In a bond or a structure the slab's atoms are marked (s) and the layer's (l), and z is from the slab's highest atom under the layer alone. Atoms count as bonded within 1.22 times the sum of their covalent radii plus 0.1 Å, and hollows of different stacking aren't told apart. Wavenumbers are with the slab held still, so by the reduced mass the stretch of a bond to one of its atoms is too low, by up to about half where that atom is much the lighter. The layer is held still too, so the stretch of a heavy atom's bond to one of its light atoms can be several times too low. The layer's copies are spectators, and whatever the equation names is added to them. Every structure has that same count, which stay whole on the slab but are arranged anew, and its energy is taken against the layer alone, as its own search arranged it, which needn't be the lowest way. What is added can squeeze the spectators into the rest of a small cell, which can cost more than on a wide face at this coverage. Only a metal atom that is added, bare or in a complex, may bond to spectators, and not if one of its ligands is their like. Any other bond to one counts as another species, and so as another step. Whether such a layer would form, or last at a process's temperature, isn't tested here.", "the_layer_alone_in_rev-vdW-DF2": {"copies_by_their_bonds": {"C to 1 Si": 4, "C to 1 Pt; C to 1 Si (×2)": 2}}, "known_errors": ["Against 9 binding energies of H, O and small molecules on Ru, Rh and Ir, derived from measurements, the mean absolute error was 0.33 eV (29% of the mean size) in rev-vdW-DF2, 0.49 (43%) in r²SCAN+rVV10, 0.33 (29%) in optB88-vdW and 0.29 (25%) in RPBE. In rev-vdW-DF2, all of them were too strong. RPBE's error is mostly that of NH₃ and two alkanes, which it binds too weakly or not at all. In rev-vdW-DF2, 7 differences between them of over 0.2 eV (0.61 on average) were 25% off, and 100% had the right sign. So rev-vdW-DF2 missed our pass mark (0.2 eV and 25%, with differences under 50% off and 85% right in sign). Trends between faces are barely tested. No measured case had a halogen, a precursor or a large ligand, or was on Mo or a compound.", "That check is of clean faces. Among spectators only two values were checked, water's binding among O on Ru and CO's barrier to burning among O on Rh (with 0.44 of a layer, against the measured 0.5), and the mean absolute error was 0.18 eV (20% of the mean size) in rev-vdW-DF2, 0.33 (37%) in r²SCAN+rVV10, 0.18 (21%) in optB88-vdW and 0.27 (30%) in RPBE. These are too few for a pass.", "A lower arrangement may exist. A fragment that is no step's reactant has seldom had such a start.", "Of 161 random states and tops on covered faces, a search twice as long from another seed found one lower by over 0.1 eV for 29 (18%), by 1.12 eV at most, and only a higher one for 25. It found one for 1 of the 2 that had none.", "In 14 random cases with no spin in the narrower cells, VASP's r²SCAN+rVV10 gave the saddles' heights over their two ends within 0.008 eV of this program's on average (1.0% of their mean size), and 0.04 eV at worst."], "search": "The learned potential PET-MAD relaxed 56 starts, and then 32 changes to the lowest. Another learned potential relaxed the lowest again. DFT relaxed 4 of the proposed structures.", "reaction": "I(g) → I*", "its_energy_eV": {"covered": {"rev-vdW-DF2": -2.47, "r²SCAN+rVV10": -2.51, "optB88-vdW": -2.64, "RPBE": -1.94, "range": "0.70 eV, 29% of their mean size (0.17 eV without RPBE)", "signs": "agree"}, "clean": {"rev-vdW-DF2": -2.73, "r²SCAN+rVV10": -2.89, "optB88-vdW": -2.72, "RPBE": -2.31}}, "rise_from_the_clean_face_eV": {"rev-vdW-DF2": 0.25, "r²SCAN+rVV10": 0.37, "optB88-vdW": 0.08, "RPBE": 0.38, "range": "0.30 eV, 111% of their mean size (0.29 eV without RPBE)", "signs": "agree"}, "in_rev-vdW-DF2": {"bonded": "I to 1 Si", "bonded_on_the_clean_face": "I to 1 Si", "bonds_to_the_slab_Å": {"I1–Si(s)": [2.53]}, "bader_charge_e": -0.44, "work_function_eV": {"the_layer_alone": 4.15, "with_it": 4.41}, "to_the_nearest_spectators_Å": ["I1–H(l) 2.91", "I1–H(l) 2.92", "I1–H(l) 2.98"], "structure_Å": "I1 0.00 0.00 2.43; Si(s) -0.44 0.23 -0.05; H(l) 2.76 -0.55 1.69; H(l) 0.24 2.91 2.28; H(l) -2.45 -1.71 2.33"}, "run_times": ["a search for a fragment's layers with the learned potential PET-MAD (208 atoms): 12,442 s on 16 vCPUs (AMD EPYC).", "anneals by molecular dynamics, and relaxations with a learned potential, and not DFT (144 atoms): 141 s on one shared H100.", "relaxations with a learned potential, and not DFT, 2 runs (144 to 145 atoms): 2 s each on one shared H100.", "rev-vdW-DF2 relaxation of a slab in our DFT code, 8 runs (144 to 145 atoms): 239 to 776 s each on 16 vCPUs (AMD EPYC).", "rev-vdW-DF2 single point on a slab in our DFT code, with a search for lower electronic states, 4 runs (144 to 145 atoms): 60 to 573 s each on 16 vCPUs (AMD EPYC).", "a search for a fragment's poses with the learned potential PET-MAD (97 atoms): 67 s on 16 vCPUs (AMD EPYC).", "a search for a fragment's poses among spectators with the learned potential PET-MAD (145 atoms): 963 s on 16 vCPUs (AMD EPYC).", "r²SCAN+rVV10 single point on a slab in our DFT code, with a search for lower electronic states, 2 runs (144 to 145 atoms): 267 to 285 s each on 16 vCPUs (AMD EPYC).", "optB88-vdW single point on a slab in our DFT code, with a search for lower electronic states, 2 runs (144 to 145 atoms): 73 to 102 s each on 16 vCPUs (AMD EPYC).", "RPBE single point on a slab in our DFT code, with a search for lower electronic states, 2 runs (144 to 145 atoms): 58 to 69 s each on 16 vCPUs (AMD EPYC).", "rev-vdW-DF2 force constants of an adsorbate by finite differences in our DFT code (145 atoms): 235 s on 16 vCPUs (AMD EPYC)."]}